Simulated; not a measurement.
{"formula": "Sc3ZrCo", "space_group": "C2/m", "property": "Bader charges", "method": {"name": "r²SCAN, with Bader's analysis of the density", "program": "our DFT code", "known_error": "In our tests on over 100 crystals, our DFT code's and VASP's mean charges of an element differed by 0.01 e in the median, and by about 0.3 e at most, in perchlorates, where our DFT code's match a calculation with all the electrons."}, "notes": ["Sites are numbered by element in the order of the structure's list, and are given only where an element's atoms differ by 0.05 e or more.", "A Bader charge is not an oxidation state: in a salt it's usually smaller, and in an alloy it also counts how the atoms share the space.", "Our own script averages the atoms' charges, and gives any maximum of the density on a bond between two like atoms of a non-metal or metalloid to those atoms.", "Electrons between the atoms, as in an electride, count as an atom's unless the density has a maximum there.", "The remaining notes are on the crystal's structure and ground state.", "r²SCAN puts the magnetic metals Cr, Fe and Co too low in energy beside many of their compounds, so one that has been made can seem unstable, most of all where that element is among its competing phases.", "r²SCAN can give a metal moments that are too large, or that the real one lacks, and can choose the wrong order."], "values": {"mean_charges_e": {"Sc": 1.11, "Zr": -1.06, "Co": -2.27}, "charges_of_unlike_sites_e": {"Sc1": 1.29, "Sc2": 0.95, "Sc3": 1.08}, "mean_basin_volumes_Å3": {"Sc": 14.5, "Zr": 33.4, "Co": 27.1}}, "structure": {"cell": {"a": 17.247, "b": 3.245, "c": 7.628, "beta": 103.31}, "sites": [["Sc", "4i", 0.0035, 0, 0.1974], ["Sc", "4i", 0.1788, 0, 0.8848], ["Sc", "4i", 0.1952, 0, 0.311], ["Zr", "4i", 0.4084, 0, 0.4517], ["Co", "4i", 0.3987, 0, 0.9414]], "relaxed_in": "r²SCAN", "starting_structure": "a calculated one from the Alexandria database"}, "ground_state": {"method": "r²SCAN", "program": "our DFT code", "energy_above_hull_meV_per_atom": 61, "magnetic_order": "ferrimagnetic"}, "run_times": {"this_property": ["Our DFT code, r²SCAN single point with Bader charges (10 atoms, 640 k-points, spin-polarised): 43 s on 16 vCPUs (AMD EPYC)."]}}